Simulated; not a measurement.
{"formula": "TiPt", "space_group": "Pmma", "property": "relaxed structure and ground state", "method": {"name": "PBE", "program": "dft", "in_general": "The crystal is relaxed with density functional theory in a plane-wave PAW code, using PBE, a GGA functional, with spin. DFT starts from a learned potential's guess (PET-MAD or PET-OMat) where that lies near the starting structure, and from the starting structure too where the guess goes far. A few collinear magnetic orders are tried wherever a moment survives, and the relaxation keeps the starting symmetry unless such an order lowers it. All this is at 0 K, for perfectly ordered crystals, without zero-point energy, spin–orbit coupling, a Hubbard U or long-range dispersion forces."}, "values": {"volume_Å3_per_atom": 15.69, "density_g_per_cm3": 12.86, "formation_energy_eV_per_atom": -0.928, "band_gap_eV": 0.0, "magnetic_order": "none"}, "structure": {"cell": {"a": 4.633, "b": 2.775, "c": 4.881}, "sites": [["Ti", "2e", 0.25, 0, 0.198], ["Pt", "2f", 0.25, 0.5, 0.6884]], "relaxed_in": "PBE", "starting_structure": "a calculated one from the Materials Project", "before_relaxation": {"space_group": "Pmma", "cell": {"a": 4.6, "b": 2.768, "c": 4.85}, "sites": [["Ti", "2e", 0.25, 0, 0.1988], ["Pt", "2f", 0.25, 0.5, 0.6878]]}}, "notes_on_the_results": {"notes": ["Relaxed TiPt: space group Pmma, 4 atoms in the primitive cell, 15.69 Å³ per atom, 12.86 g/cm³", "Neighbours: Ti has 8 Pt (4 at 2.76, 2 at 2.77 and 2 at 2.85 Å) and 4 Ti (2 at 2.78 and 2 at 3.02 Å) [anticuboctahedron]. Pt has 8 Ti (4 at 2.76, 2 at 2.77 and 2 at 2.85 Å) and 4 Pt (2 at 2.78 and 2 at 2.96 Å) [anticuboctahedron].", "Formation energy: −0.928 eV per atom, from hcp Ti (space group P6_3/mmc) and fcc Pt (space group Fm-3m).", "Magnetism: no moments. No lower state came from starting with parallel or opposed spins.", "Band gap (PBE): none, so it is a metal. The density of states at the Fermi level, averaged over about 0.1 eV, is 1.00 per eV per atom."]}, "run_times": {"this_calculation": ["PBE single point, 17 runs: from 3 s (4 atoms, 144 k-points, spin-polarised) to 20 s (8 atoms, 256 k-points, spin-polarised, light settings) on 4 vCPUs, summing to 3.7 min.", "PBE relaxation (4 atoms, 600 k-points, 6 steps): 7 s on 4 vCPUs (AMD EPYC).", "PBE relaxation (4 atoms, 3,360 k-points, 4 steps): 19 s on 16 vCPUs (AMD EPYC).", "PBE single point with band energies (4 atoms, 672 k-points, bands at 524 k-points): 9 s on 4 vCPUs (AMD EPYC).", "Together these used 21 vCPU-minutes."]}}